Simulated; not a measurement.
{"formula": "Cs2EuSnCl6", "space_group": "Fm-3m", "property": "electric field gradients and quadrupole couplings", "method": {"name": "r²SCAN+rVV10", "program": "dft", "known_error": "In our tests on 74 crystals, none a known magnet or with a U, 83 quadrupole couplings lay typically 10% from the measured ones, but small ones can be far off, and in four salts with nearly degenerate d orbitals Fe's Mössbauer splittings were mostly 1.6 to 3 times too large."}, "notes": ["The gradients are for atoms at rest. Vzz is the tensor's principal value of largest size. A coupling is the size of eQVzz/h, for the isotope's tabulated quadrupole moment Q (Stone, IAEA, INDC(NDS)-0833, 2021).", "Spin–orbit coupling is left out, which can move the gradients at and beside Eu and Sn. In our tests it moved some heavy elements' by next to nothing, and Bi's in Bi₂Se₃ by over half.", "The gradients are those of the magnetic state, whose order, uneven filling of the orbitals or slight distortion can give a site a gradient or an asymmetry that the structure's symmetry forbids. Where it makes a site's atoms differ, the largest is given. An NQR line leaves out the hyperfine field of that order, which would split it.", "The remaining notes are on the crystal's structure and ground state.", "r²SCAN can make the volume of a compound of divalent Eu 5% too small.", "r²SCAN puts europium's filled 4f states too high, so the real gap may be much wider than r²SCAN's.", "With spin–orbit coupling a gap in r²SCAN+rVV10 is usually too narrow, so it needn't be nearer the real one than the gap without.", "r²SCAN+rVV10 can choose the wrong magnetic order, or give one to a crystal that really has none."], "structure": {"cell": {"a": 11.136}, "sites": [["Cs", "8c", 0.25, 0.25, 0.25], ["Eu", "4a", 0, 0, 0], ["Sn", "4b", 0.5, 0.5, 0.5], ["Cl", "24e", 0.2501, 0, 0]], "relaxed_in": "r²SCAN+rVV10", "starting_structure": "a calculated one from the Alexandria database"}, "values": {"sites": {"Cs": {"Vzz_1e21_V_per_m2": 0.0}, "Eu": {"Vzz_1e21_V_per_m2": 0.0}, "Sn": {"Vzz_1e21_V_per_m2": 0.0}, "Cl": {"Vzz_1e21_V_per_m2": 4.93, "asymmetry": 0.0, "Vzz_axis": "along ⟨100⟩ (along its bonds to Eu and Sn)", "isotope": "35Cl", "quadrupole_coupling_size_MHz": 9.75, "highest_NQR_line_MHz": 4.87}}}, "ground_state": {"method": "r²SCAN+rVV10", "program": "dft", "energy_above_hull_meV_per_atom": 48, "magnetic_order": "ferromagnetic"}, "notes_on_the_results": {"notes": ["Among the atoms of Cl, Vzz lies along 3 different directions.", "By Löwdin's projections, Cl's p orbital along the axis of Vzz holds 1.74 electrons, and the two across it 1.87 each on average. These counts move charge from anions to cations, so they compare only between sites with like neighbours, and to about 0.03 electron. In our tests an imbalance of under 0.2 electron followed the gradient poorly.", "The remaining notes are on the crystal's structure and ground state.", "The spins lie 7.9 Å or more apart and hardly couple, so they would be paramagnetic at all but the lowest temperatures."]}, "run_times": {"this_property": ["r²SCAN+rVV10 single point with electric field gradients (10 atoms, 128 k-points, spin-polarised): 94 s on 4 vCPUs (Intel Xeon).", "r²SCAN+rVV10 single point (10 atoms, 128 k-points, spin-polarised): 69 s on 4 vCPUs (Intel Xeon).", "Together these used 11 vCPU-minutes."]}}